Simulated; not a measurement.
{"formula": "SrCdAsF", "space_group": "P4/nmm", "property": "band gap", "method": {"name": "HSE06, without phonons or spin–orbit coupling, but for the values that name the coupling", "program": "dft", "known_error": "In our tests on 150 semiconductors to which it gave 1 to 4 eV, HSE06 missed the measured gap by 0.3 eV on average, and was up to about 1 eV too narrow in ionic ones."}, "notes": ["In our tests on 16 gaps under 4 eV, HSE06 with the coupling was 0.2 eV narrower than measured on average, and it can be 1 eV narrower in an ionic crystal."], "structure": {"origin_choice": 2, "cell": {"a": 4.29, "c": 9.2}, "sites": [["Sr", "2c", 0.25, 0.25, 0.358], ["Cd", "2a", 0.75, 0.25, 0], ["As", "2c", 0.25, 0.25, 0.8098], ["F", "2b", 0.75, 0.25, 0.5]], "relaxed_in": "r²SCAN", "starting_structure": "a calculated one, made by putting other elements into a structure from the Materials Project or the Crystallography Open Database and relaxing it with the learned potential PET-OMat"}, "values": {"band_gap_eV": 1.63, "gap_type": "direct", "valence_top_at": "Γ", "conduction_bottom_at": "Γ", "least_direct_gap_eV": 1.63, "band_gap_with_spin_orbit_eV": 1.55}, "ground_state": {"method": "r²SCAN", "program": "dft", "energy_above_hull_meV_per_atom": 25, "band_gap_eV": 1.38, "magnetic_order": "none"}, "notes_on_the_results": {"notes": ["The gap with spin–orbit coupling is HSE06's, less the 0.08 eV that the coupling takes from the gap in r²SCAN on this structure."]}, "run_times": {"this_property": ["HSE06 single point with band energies (8 atoms, 147 k-points, bands at 1 k-point): 27 s on 16 vCPUs (Intel Xeon).", "r²SCAN+SOC single point with band energies (8 atoms, 64 k-points, with a search for the band edges over many further k-points): 8 s on 16 vCPUs (Intel Xeon).", "Together these used 9.3 vCPU-minutes.", "Of these, the runs added for a study of the band edges with spin–orbit coupling (methods run: r²SCAN+SOC) used 2.1 vCPU-minutes.", "A calculation may also rest on runs that weren't added for it."]}}